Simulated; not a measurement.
{"material": "amorphous SiO₂/largely crystalline HfO₂ with an oxide layer of 75% Zr and 25% Ta", "family": "dipole layers between amorphous silica and largely crystalline hafnia", "design": {"dopant": "Zr", "codopant": "Ta", "share": 25}, "added_cations_1e14_per_cm2": {"Ta": 1.81, "Zr": 5.44}, "method": "Learned potentials made this structure. NEP89 quenched the two films, and PET-MAD relaxed them, and then, with every mass set to 25 u, melted the middle of the stack at 5000 K, held it at 3200 K for 4.5 ps, cooled it to 1400 K in 9 ps and then to 100 K, and relaxed it. r²SCAN at 500 eV (PAW, Γ point, dipole correction) then relaxed it for up to 12 steps, towards 0.12 eV/Å. Atoms tagged 0 stayed where the potentials put them, and those tagged 2 moved as one body. The undoped stacks' and crystalline oxides' values were calculated beforehand in the DFT code, with the same PAW files. A threshold shift is the vacuum step of a blank, which is the same stack with a layer of HfO₂, less this stack's.", "check_against_measurements": "This method missed its check: for six elements, differences between mean shifts were 0.32 V off, where 0.25 was allowed and predicting no change gives 0.44. That supports a large change's direction, and not its size. The other quantities are unchecked. No measured shift was compared for Zr.", "limits": "There is no silicon channel, gate metal or fixed charge, and the layer was put at the interface by hand. The potentials have no explicit long-range electrostatics. PET-MAD's energies favour large dipoles more than r²SCAN's do, so it probably exaggerates differences between layers. The slab's free faces can set its gap. The melt's height is fixed by an assumed volume for each oxide, which the added thickness mostly repeats.", "note": "This is one small glass. Its step scatters from glass to glass by 0.6 to 1.2 V, depending on the layer, so only the mean of many is a prediction. A state's shares are as the DFT code divides it among the atoms, and another division would give other shares.", "zero_of_the_shifts": "The blank only adds HfO₂ to HfO₂, which should shift nothing, yet its vacuum step lies 0.26 ± 0.05 V from that of the stack with no layer, for an unknown cause. So the zero of these shifts is unsure by about that much, and those from the blank were mostly more negative than the measured ones. This layer's mean shift is negative from the blank and positive from the stack with no layer, so the calculation doesn't show which way it moves a threshold.", "threshold_shift_of_all_cells_V": {"mean": -0.126, "standard_error": 0.059, "cells": 127, "mean_from_the_stack_with_no_layer": 0.139}, "r2SCAN": {"vacuum_step_hafnia_less_silica_eV": -1.588, "slab_gap_eV": 4.333, "highest_filled_state_shares": {"O": 0.96, "Si": 0.01, "Hf": 0.02, "Zr": 0.01, "Ta": 0.0}, "lowest_empty_state_shares": {"O": 0.39, "Si": 0.0, "Hf": 0.39, "Zr": 0.04, "Ta": 0.18}, "threshold_shift_V": -0.052, "largest_force_left_eV_per_angstrom": 0.064, "dopants": {"Ta": {"effective_coordination_number": 5.24, "oxygen_bond_angstrom": 1.951, "share_of_its_oxygens_on_Si": 0.09, "share_of_its_oxygens_on_Hf": 0.82}, "Zr": {"effective_coordination_number": 4.45, "oxygen_bond_angstrom": 2.02, "share_of_its_oxygens_on_Si": 0.33, "share_of_its_oxygens_on_Hf": 0.5}}, "Si_O_Si_bridges": 43, "oxygens_on_one_Si": 10, "O_O_bonds": 0}, "HSE06_on_that_structure": {"vacuum_step_hafnia_less_silica_eV": -1.742, "slab_gap_eV": 5.409}, "structure_from_the_learned_potentials": {"cell_angstrom": [10.5, 10.5, 29.0], "elements": "O O Si O Si O Si O O O O Si O Si O O Si O O O O O O Si O O O O Si O O O Si Si Si O O Si O O Si O Si O O Si Si O O Si O Si Si O Si Si O O O O O O O O O O O Si O O Si Si O O Hf Hf O O O Hf Hf O O O O Hf Hf O Hf O Hf Hf O O O O O O O Hf Hf O O O O O O O O O Hf Hf O O O Hf Hf O O Hf O Hf O O O O Hf O Hf Hf O Hf Hf O O O O O Hf O Hf O O O Zr O O O Ta O O O O O Zr O Zr Zr O O O O O Ta Zr Zr O O O", "tags": "0000110011101101010100000011000010000101101100111010111101000110010010101112212211121221222121112122111121111221121212222122211122211222121212211111111111111111111111111", "positions_angstrom": [[2.664, 7.051, 7.387], [5.564, 3.476, 7.858], [6.219, 0.589, 6.888], [2.446, 10.055, 8.798], [5.568, 3.994, 11.45], [2.683, 6.789, 12.464], [6.163, 3.412, 6.358], [1.375, 8.033, 5.354], [0.919, 5.616, 10.973], [6.633, 6.444, 9.843], [8.98, 7.478, 9.995], [8.824, 4.387, 7.176], [5.154, 5.51, 11.746], [5.182, 1.27, 12.001], [7.292, 1.156, 8.0], [8.729, 9.259, 12.053], [5.41, 6.345, 5.864], [4.146, 7.045, 9.779], [6.736, 7.254, 5.555], [10.376, 9.782, 9.976], [0.376, 8.959, 7.605], [8.032, 5.595, 7.856], [9.531, 3.603, 8.416], [0.558, 3.048, 8.438], [3.46, 4.846, 8.436], [6.916, 9.828, 6.154], [7.15, 3.959, 11.145], [5.328, 2.821, 12.552], [0.179, 8.973, 6.007], [4.008, 6.889, 5.17], [3.392, 2.081, 8.458], [5.607, 4.732, 5.54], [0.719, 4.043, 11.232], [7.649, 8.38, 6.346], [3.836, 6.4, 8.314], [9.908, 4.815, 6.035], [5.872, 1.86, 5.891], [8.982, 9.071, 10.442], [5.21, 6.528, 7.463], [1.586, 7.925, 10.067], [8.324, 2.932, 11.596], [7.77, 8.082, 7.956], [5.402, 6.819, 10.82], [0.452, 7.875, 12.506], [9.162, 8.438, 5.708], [3.307, 0.58, 7.836], [7.884, 6.826, 8.936], [2.825, 10.261, 16.185], [9.538, 3.02, 15.566], [0.934, 4.253, 5.93], [1.645, 3.485, 12.428], [4.21, 3.451, 8.722], [7.248, 0.882, 9.654], [3.614, 0.952, 12.28], [1.102, 9.154, 9.08], [2.989, 6.756, 14.072], [0.987, 2.714, 5.308], [4.6, 3.488, 10.266], [1.383, 4.032, 7.459], [1.86, 5.415, 5.296], [4.829, 0.07, 7.584], [1.12, 3.133, 9.932], [7.69, 9.839, 9.836], [2.594, 0.757, 6.381], [7.766, 3.491, 6.376], [8.347, 1.785, 10.433], [0.278, 0.039, 5.501], [2.464, 6.873, 5.767], [5.809, 1.072, 10.469], [0.528, 1.597, 7.69], [1.417, 7.079, 11.468], [1.073, 1.298, 6.16], [4.423, 7.064, 16.673], [4.453, 3.105, 15.389], [3.656, 4.949, 19.642], [2.502, 8.649, 23.409], [1.032, 8.652, 22.016], [10.364, 3.2, 20.138], [9.002, 8.66, 21.808], [2.504, 1.647, 23.409], [3.674, 1.655, 16.432], [10.071, 10.333, 20.245], [1.91, 2.233, 15.255], [1.356, 10.4, 23.83], [7.375, 7.511, 19.687], [2.503, 5.145, 23.407], [10.42, 3.398, 22.293], [0.614, 0.555, 13.007], [7.757, 5.151, 23.393], [3.801, 6.898, 23.779], [5.166, 6.9, 22.303], [3.276, 1.479, 19.707], [3.8, 10.398, 23.784], [5.139, 9.128, 18.014], [6.173, 5.348, 17.699], [8.567, 4.589, 18.836], [9.003, 1.65, 21.811], [6.916, 4.422, 14.949], [1.035, 5.148, 22.01], [5.164, 10.399, 22.306], [0.017, 5.087, 19.415], [2.121, 1.687, 17.812], [2.236, 10.23, 19.464], [7.637, 7.913, 16.909], [3.749, 8.653, 21.823], [0.651, 4.719, 17.492], [10.138, 6.917, 20.153], [1.936, 5.973, 19.265], [5.814, 8.035, 11.791], [6.278, 8.651, 22.01], [5.167, 3.399, 22.303], [8.79, 9.475, 16.503], [0.187, 9.742, 15.661], [6.28, 1.648, 22.017], [3.597, 4.797, 17.561], [10.422, 6.9, 22.292], [3.739, 8.814, 19.603], [9.053, 6.903, 23.761], [6.61, 10.398, 23.828], [7.755, 8.651, 23.395], [9.006, 5.152, 21.808], [9.298, 1.519, 19.611], [1.356, 3.4, 23.83], [9.052, 10.402, 23.772], [3.752, 1.646, 21.823], [10.185, 8.804, 17.975], [9.029, 8.573, 19.675], [5.192, 0.324, 16.128], [7.758, 1.648, 23.399], [10.418, 10.402, 22.296], [3.8, 3.395, 23.779], [2.345, 6.301, 17.184], [6.254, 7.331, 18.129], [6.28, 5.151, 22.009], [6.611, 3.403, 23.824], [1.359, 6.897, 23.824], [4.615, 6.945, 19.849], [9.051, 3.401, 23.764], [6.461, 0.741, 17.762], [3.752, 5.146, 21.823], [1.288, 10.038, 17.536], [1.034, 1.651, 22.014], [6.612, 6.902, 23.823], [2.664, 3.326, 20.017], [5.172, 4.891, 15.749], [4.305, 5.853, 14.275], [7.384, 2.01, 19.336], [7.964, 10.103, 18.557], [6.891, 3.836, 18.679], [5.776, 8.633, 14.823], [9.677, 3.79, 11.573], [4.753, 10.44, 20.217], [1.917, 6.221, 15.221], [7.762, 0.702, 16.156], [2.072, 1.787, 13.25], [5.45, 3.852, 19.986], [7.718, 2.636, 15.018], [10.281, 9.367, 13.585], [6.711, 2.819, 17.08], [6.087, 0.331, 12.964], [3.173, 8.319, 14.555], [10.185, 1.284, 17.794], [8.48, 9.027, 14.498], [4.344, 8.926, 15.956], [6.83, 9.064, 13.163], [0.581, 2.825, 16.712], [4.642, 1.72, 18.262], [2.466, 8.281, 17.847], [8.118, 2.331, 13.083]]}, "structure_after_r2SCAN": {"cell_angstrom": [10.5, 10.5, 29.0], "elements": "O O Si O Si O Si O O O O Si O Si O O Si O O O O O O Si O O O O Si O O O Si Si Si O O Si O O Si O Si O O Si Si O O Si O Si Si O Si Si O O O O O O O O O O O Si O O Si Si O O Hf Hf O O O Hf Hf O O O O Hf Hf O Hf O Hf Hf O O O O O O O Hf Hf O O O O O O O O O Hf Hf O O O Hf Hf O O Hf O Hf O O O O Hf O Hf Hf O Hf Hf O O O O O Hf O Hf O O O Zr O O O Ta O O O O O Zr O Zr Zr O O O O O Ta Zr Zr O O O", "tags": "0000110011101101010100000011000010000101101100111010111101000110010010101112212211121221222121112122111121111221121212222122211122211222121212211111111111111111111111111", "positions_angstrom": [[2.664, 7.051, 7.387], [5.564, 3.476, 7.858], [6.219, 0.589, 6.888], [2.446, 10.055, 8.798], [5.654, 3.952, 11.398], [2.705, 6.568, 12.262], [6.163, 3.412, 6.358], [1.375, 8.033, 5.354], [0.895, 5.542, 10.779], [6.675, 6.451, 9.828], [9.046, 7.45, 9.943], [8.824, 4.387, 7.176], [5.284, 5.478, 11.717], [5.31, 1.222, 12.015], [7.292, 1.156, 8.0], [8.753, 9.224, 11.974], [5.41, 6.345, 5.864], [4.169, 7.024, 9.78], [6.736, 7.254, 5.555], [10.441, 9.746, 9.99], [0.376, 8.959, 7.605], [8.032, 5.595, 7.856], [9.531, 3.603, 8.416], [0.558, 3.048, 8.438], [3.46, 4.846, 8.436], [6.916, 9.828, 6.154], [7.224, 3.872, 11.041], [5.436, 2.785, 12.512], [0.179, 8.973, 6.007], [4.008, 6.889, 5.17], [3.392, 2.081, 8.458], [5.607, 4.732, 5.54], [0.762, 3.996, 11.189], [7.649, 8.38, 6.346], [3.836, 6.4, 8.314], [9.908, 4.815, 6.035], [5.872, 1.86, 5.891], [9.029, 9.04, 10.378], [5.21, 6.528, 7.463], [1.628, 7.85, 9.943], [8.413, 2.859, 11.487], [7.77, 8.082, 7.956], [5.44, 6.799, 10.795], [0.512, 7.762, 12.365], [9.162, 8.438, 5.708], [3.307, 0.58, 7.836], [7.914, 6.822, 8.917], [2.863, 9.974, 15.92], [9.474, 2.62, 15.417], [0.934, 4.253, 5.93], [1.745, 3.5, 12.367], [4.21, 3.451, 8.722], [7.339, 0.855, 9.621], [3.738, 0.872, 12.188], [1.13, 9.13, 9.05], [2.979, 6.439, 13.865], [0.987, 2.714, 5.308], [4.625, 3.466, 10.26], [1.383, 4.032, 7.459], [1.86, 5.415, 5.296], [4.829, 0.07, 7.584], [1.136, 3.039, 9.922], [7.756, 9.808, 9.76], [2.594, 0.757, 6.381], [7.766, 3.491, 6.376], [8.501, 1.748, 10.301], [0.278, 0.039, 5.501], [2.464, 6.873, 5.767], [5.952, 1.04, 10.502], [0.528, 1.597, 7.69], [1.445, 6.968, 11.308], [1.073, 1.298, 6.16], [4.51, 6.671, 16.44], [4.595, 2.688, 15.106], [3.788, 4.57, 19.329], [2.635, 8.239, 23.096], [1.165, 8.242, 21.702], [10.469, 2.764, 19.817], [9.135, 8.25, 21.495], [2.637, 1.237, 23.095], [3.718, 1.351, 16.221], [10.21, 9.917, 19.942], [1.968, 2.017, 15.07], [1.489, 9.99, 23.516], [7.483, 7.073, 19.423], [2.636, 4.735, 23.093], [10.553, 2.988, 21.98], [0.724, 0.463, 12.831], [7.89, 4.741, 23.08], [3.934, 6.488, 23.465], [5.299, 6.49, 21.99], [3.315, 1.115, 19.458], [3.933, 9.988, 23.471], [5.279, 8.749, 17.762], [6.25, 4.976, 17.456], [8.705, 4.206, 18.539], [9.136, 1.24, 21.498], [6.977, 4.137, 14.768], [1.168, 4.738, 21.697], [5.297, 9.989, 21.992], [0.159, 4.668, 19.143], [2.134, 1.328, 17.607], [2.354, 9.824, 19.215], [7.83, 7.574, 16.721], [3.882, 8.243, 21.51], [0.746, 4.353, 17.228], [10.269, 6.508, 19.847], [2.086, 5.642, 18.96], [5.815, 8.044, 11.743], [6.411, 8.24, 21.696], [5.3, 2.988, 21.989], [8.897, 9.203, 16.322], [0.265, 9.536, 15.44], [6.413, 1.238, 21.703], [3.661, 4.373, 17.235], [10.554, 6.49, 21.978], [3.858, 8.42, 19.323], [9.186, 6.493, 23.448], [6.743, 9.987, 23.514], [7.888, 8.241, 23.081], [9.139, 4.741, 21.495], [9.358, 1.074, 19.327], [1.489, 2.99, 23.516], [9.184, 9.992, 23.458], [3.885, 1.236, 21.509], [10.318, 8.429, 17.708], [9.137, 8.143, 19.379], [5.203, -0.005, 15.955], [7.891, 1.238, 23.086], [10.551, 9.992, 21.983], [3.933, 2.985, 23.465], [2.442, 5.946, 16.899], [6.389, 6.954, 17.843], [6.413, 4.741, 21.695], [6.744, 2.993, 23.511], [1.492, 6.487, 23.511], [4.743, 6.552, 19.571], [9.184, 2.991, 23.451], [6.474, 0.349, 17.59], [3.885, 4.735, 21.509], [1.374, 9.71, 17.302], [1.167, 1.24, 21.7], [6.745, 6.491, 23.509], [2.746, 2.987, 19.742], [5.201, 4.526, 15.519], [4.201, 5.413, 14.084], [7.463, 1.648, 19.069], [8.051, 9.752, 18.389], [7.006, 3.479, 18.421], [5.868, 8.334, 14.728], [9.739, 3.746, 11.592], [4.882, 10.049, 19.907], [1.856, 5.974, 14.981], [7.749, 0.353, 15.992], [2.157, 1.723, 13.06], [5.55, 3.451, 19.717], [7.638, 2.295, 14.81], [10.35, 9.273, 13.401], [6.71, 2.471, 16.859], [6.169, 0.307, 13.058], [3.282, 7.979, 14.35], [10.215, 0.832, 17.505], [8.568, 8.806, 14.347], [4.36, 8.605, 15.792], [6.877, 8.98, 13.135], [0.568, 2.463, 16.471], [4.676, 1.384, 18.045], [2.642, 7.964, 17.49], [8.184, 2.134, 12.902]]}, "run_times": ["melt and quench of 2 cells with the learned potential PET-MAD, 64 runs (169 atoms): 3,575 to 5,745 s each on 4 vCPUs (AMD EPYC).", "r²SCAN relaxation, 128 runs (169 atoms): 101 to 1,097 s each on 16 vCPUs (AMD EPYC, Intel Xeon).", "HSE06 single point, 4 runs (169 atoms): 649 to 826 s each on 16 vCPUs (AMD EPYC, Intel Xeon)."]}